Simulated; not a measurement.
{"formula": "Na3TiF8", "space_group": "Cmcm", "property": "magnetic ground state among collinear orders", "method": {"name": "r²SCAN", "program": "dft", "known_error": "On insulators without a U in our tests, it told rightly whether a magnet has a net moment or is an antiferromagnet in 124 of 135, missed measured ordered moments by 0.4 μB on average, and gave an order to 9 of 22 that really have none. Its competing phases and elements may have used any of our builds. Put on one zero, their energies agreed within 0.13 meV per atom in nine of ten, but about one magnetic run in fifty ended in another state."}, "notes": ["The moments are spins alone, and a site's is that within a sphere whose radius is about 0.4 of its atom's shortest bond.", "A label such as F1 counts that element's sites, in the structure's order.", "Where the moments lie on non-metals, the gap in r²SCAN can be far narrower than a hybrid functional's."], "caution": "Some of these results are doubtful; see the notes after them.", "values": {"magnetic_order": "antiferromagnetic", "kind_of_order_is_decided_in_this_method": false, "net_moment_μB_per_formula_unit": 0.0, "site_moments_μB": {"F1": [0.48, -0.48]}, "list_of_orders": [{"order": "the ground state's order (spins opposed in all of the F1–F1 pairs at 2.89 Å and none at 6.09 Å)", "energy_meV_per_magnetic_atom": -0.1}, {"order": "spins opposed in all of the F1–F1 pairs at 2.89 Å and half at 6.09 Å", "energy_meV_per_magnetic_atom": -0.1}, {"order": "spins opposed in all of the F1–F1 pairs at 2.89 Å and all at 6.09 Å", "energy_meV_per_magnetic_atom": -0.1}, {"order": "spins opposed in half of the F1–F1 pairs at 2.89 Å and none at 6.09 Å", "energy_meV_per_magnetic_atom": -0.1}, {"order": "parallel spins", "energy_meV_per_magnetic_atom": 0}]}, "structure": {"cell": {"a": 7.155, "b": 13.709, "c": 6.513}, "sites": [["Na", "4c", 0, 0.1766, 0.25], ["Na", "8g", 0.2488, 0.906, 0.25], ["Ti", "4c", 0, 0.654, 0.25], ["F", "8f", 0, 0.0708, 0.528], ["F", "8f", 0, 0.3453, 0.0396], ["F", "8g", 0.1847, 0.5599, 0.25], ["F", "8g", 0.1904, 0.748, 0.25]], "relaxed_in": "r²SCAN", "starting_structure": "a calculated one from the Alexandria database"}, "ground_state": {"method": "r²SCAN", "program": "dft", "energy_above_hull_meV_per_atom": 26}, "notes_on_the_results": {"notes": ["By their coarse meshes of k-points, the list's energies can be several meV off.", "The lowest orders that were compared lie within 1 meV per magnetic atom of each other, so in this method the crystal would order only below about 10 K, if at all, unless other pairs of spins couple more strongly.", "Learned potentials relaxed some other structures of this formula and put them higher, and DFT didn't calculate them, so one may still be lower.", "The magnetic order is undecided, since the lowest states are too close to rank with confidence. One of them has a net moment of 1.0 μB per formula unit, and the values are for another. Spins are parallel out to 1.98 Å, and opposed in all of the F1–F1 pairs at 2.89 Å and in all at 3.62 Å. The spins form alternating (001) layers, 3.3 Å apart.", "This is the lowest state found from 16 collinear starts. The list's distances and energies, per magnetic atom, are from rougher runs with fewer k-points, on the structure relaxed from parallel spins. With the full k-points, and relaxed only where that promised a gain, this state lies 0.1 meV per magnetic atom below parallel spins. Relaxing this order promised next to no gain, so its structure is the one to which the parallel start relaxed. The gap depends on the order: in r²SCAN and on the same k-points, another state, with a net moment of 1.0 μB per formula unit, has a gap that is 0.28 eV narrower. The list leaves out further states, from 0.0 up. The atoms that count as magnetic here are 1/4 of the F."]}}